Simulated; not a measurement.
{"material": "amorphous Ti₄₁W₂₄Nb₁₉Zn₁₆ oxide", "family": "optical oxide films and glasses", "design": {"base": "Ti", "second": "Zn", "second_percent": 16, "third": "Nb", "third_percent": 19, "fourth": "W", "fourth_percent": 24}, "nominal_atomic_percent": {"Nb": 5.98, "O": 68.5, "Ti": 12.91, "W": 7.56, "Zn": 5.04}, "method": "One cell of this glass, which learned potentials quenched from the melt and DFT then relaxed. One cell's values scatter about the glass's. Springs kept the hot anions from pairing. So fast a quench leaves more disorder than a real glass has, and the composition may really crystallise or unmix. VASP then calculated the cells in r²SCAN+rVV10 at one k-point, without spin. A cell counts as relaxed if no force is over 0.15 eV/Å. A learned potential proposes how the ions follow a strain or a field, and directions in which it slides are pinned. That can leave one cell's modulus a fifth too high. The moduli are Voigt's averages, an upper bound. Neighbours are counted within 1.32 times the cation's usual distance to its three nearest anions, and their means are over the cations. The mean bond length averages each kind of bond's median. The formation energy is from the elements' crystals and molecules, whose runs had their own cutoff and k-meshes, with no correction. The electrons' responses are plain r²SCAN's. The spectrum is of independent electrons on a finer mesh, with the empty bands raised by HSE06's shift. Tauc's line is fitted where α is 30,000 to 200,000 per cm, and no gap is given where it ends well below the cells' lowest transitions. The index is at 633 nm, from ε∞ in a finite field, with that spectrum's dispersion.", "check_against_measurements": {"summary": "Against measurements on dense films and bulk glasses of oxides and oxynitrides, this method's mean error, and its root-mean-square error in a change, were: density 1% low and 5% (45 cases); Young's modulus 18% low and 21% (29 cases); index 1% high and 3% (34 cases); dielectric constant κ 3% low and 37% (76 cases); Tauc gap 13% low and 23% (31 cases, and 1 with no value). Over amorphous materials of all sorts, they were 1% high and 2% for 50 bond lengths, and 1% high and 13% for 53 coordination numbers. No formation energy or thermal conductivity was compared.", "properties": {"density": {"bar": "met", "least_change_taken_as_resolved": "12%"}, "Young's modulus": {"bar": "missed, with an error in a change of 21% (23% among films), against a bar of 11% and 64% for predicting no change", "least_change_taken_as_resolved": "26%"}, "refractive index": {"bar": "missed, with an error in a change of 4.1% among films, against a bar of 3.5% and 19% for predicting no change", "least_change_taken_as_resolved": "7%"}, "dielectric constant κ": {"bar": "missed, with an error in a change of 37% (45% among films), against a bar of 15% and 90% for predicting no change", "least_change_taken_as_resolved": "57%"}, "Tauc gap": {"bar": "missed, with an error in a change of 23%, against a bar of 9% and 39% for predicting no change", "least_change_taken_as_resolved": "26%"}, "mean bond length": {"bar": "missed, with an error in a change of 2.7% among films, against a bar of 2% and 22% for predicting no change", "least_change_taken_as_resolved": "4%"}, "mean coordination number": {"bar": "missed, with an error in a change of 13% (15% among films), against a bar of 10% and 69% for predicting no change", "least_change_taken_as_resolved": "17%"}}}, "atoms_in_the_cell": {"Nb": 6, "O": 67, "Ti": 13, "W": 7, "Zn": 5}, "density_g_per_cm3": 4.967, "youngs_modulus_gpa": 70.395, "mean_coordination": 5.032, "mean_bond_length_angstrom": 1.9, "formation_energy_ev_per_atom": -2.714, "static_dielectric_constant": 23.169, "refractive_index": 2.185, "tauc_gap_ev": 4.098, "bulk_modulus_gpa": 52.299, "shear_modulus_gpa": 27.592, "electronic_dielectric_constant": 4.508, "hse06_gap_between_levels_at_gamma_ev": 4.096, "failures": [], "structure_from_the_learned_potential": {"cubic_cell_side_angstrom": 10.906, "positions_angstrom": {"Nb": [[8.418, 1.407, 6.405], [3.576, 8.522, 1.18], [3.165, 3.625, 7.278], [1.835, 3.165, 3.799], [4.839, 6.525, 4.96], [9.014, 3.381, 3.213]], "O": [[6.65, 0.631, 6.533], [5.35, 7.752, 3.737], [0.948, 6.478, 8.792], [0.576, 9.697, 8.982], [3.414, 2.672, 10.339], [5.698, 0.937, 9.861], [7.031, 9.586, 4.869], [4.732, 6.899, 1.223], [9.554, 4.804, 9.086], [7.121, 3.252, 5.974], [5.094, 9.289, 0.302], [10.812, 10.755, 3.112], [5.872, 10.348, 2.641], [2.621, 10.801, 7.32], [7.181, 5.737, 7.635], [0.117, 2.747, 3.674], [7.233, 5.621, 10.901], [0.721, 8.945, 6.234], [9.179, 1.708, 2.006], [9.894, 6.357, 6.567], [9.206, 4.738, 4.56], [2.824, 7.081, 5.192], [1.034, 5.247, 3.996], [8.312, 7.399, 4.228], [7.425, 2.502, 8.229], [0.517, 3.735, 10.452], [4.347, 4.897, 3.956], [5.076, 7.367, 6.628], [2.717, 5.329, 10.763], [10.553, 10.339, 0.445], [2.479, 8.084, 10.768], [0.224, 8.061, 3.889], [6.555, 5.635, 5.015], [7.134, 3.567, 3.239], [2.942, 10.712, 10.002], [1.24, 3.714, 7.921], [7.06, 8.088, 9.7], [3.26, 5.316, 8.099], [2.382, 3.913, 2.123], [3.847, 2.012, 7.827], [5.176, 1.996, 4.246], [7.141, 7.881, 1.563], [2.839, 8.047, 8.112], [9.814, 2.554, 7.295], [9.444, 7.855, 8.86], [8.503, 0.174, 8.621], [4.499, 10.38, 5.058], [0.753, 1.387, 9.024], [2.521, 7.062, 2.42], [9.387, 4.332, 1.736], [5.032, 4.162, 1.128], [3.07, 9.95, 2.329], [2.396, 3.463, 5.581], [9.395, 10.614, 6.21], [1.416, 1.401, 0.792], [8.569, 9.657, 2.686], [5.009, 9.933, 7.992], [4.964, 1.437, 1.324], [7.789, 0.092, 0.509], [7.232, 8.62, 7.17], [9.351, 2.362, 10.004], [4.949, 6.857, 9.516], [7.098, 2.78, 0.13], [5.463, 3.79, 9.225], [2.681, 1.459, 3.607], [4.886, 4.174, 6.459], [8.761, 1.79, 4.689]], "Ti": [[5.908, 9.963, 6.308], [7.121, 8.643, 3.435], [5.899, 3.613, 4.597], [4.156, 0.376, 8.738], [3.061, 6.537, 9.395], [5.968, 10.853, 0.872], [6.44, 3.97, 7.622], [7.759, 1.333, 9.664], [6.293, 7.337, 8.052], [2.122, 3.628, 0.278], [1.198, 0.219, 10.366], [8.359, 6.059, 5.355], [4.477, 0.448, 3.603]], "W": [[9.476, 10.881, 1.779], [1.707, 9.34, 7.653], [10.177, 6.352, 8.341], [1.558, 6.913, 3.93], [6.365, 7.128, 0.153], [10.75, 2.926, 8.824], [5.27, 2.882, 10.889]], "Zn": [[8.588, 4.129, 0.015], [8.92, 9.435, 7.789], [3.842, 5.351, 2.062], [10.443, 9.755, 4.819], [1.633, 0.352, 2.403]]}}, "structure_relaxed_by_dft": {"cubic_cell_side_angstrom": 10.892, "positions_angstrom": {"Nb": [[8.413, 1.456, 6.409], [3.544, 8.502, 1.206], [3.214, 3.577, 7.329], [1.848, 3.187, 3.839], [4.821, 6.491, 4.973], [9.005, 3.382, 3.224]], "O": [[6.644, 0.662, 6.542], [5.362, 7.72, 3.753], [0.976, 6.471, 8.783], [0.611, 9.63, 9.015], [3.378, 2.732, 10.181], [5.696, 0.943, 9.798], [7.011, 9.631, 4.807], [4.711, 6.884, 1.217], [9.547, 4.78, 9.096], [7.123, 3.255, 5.964], [5.085, 9.245, 0.304], [10.756, 10.745, 3.101], [5.793, 10.402, 2.634], [2.593, 10.764, 7.271], [7.259, 5.783, 7.54], [0.126, 2.776, 3.693], [7.205, 5.625, 10.86], [0.623, 8.888, 6.276], [9.143, 1.716, 2.013], [9.951, 6.268, 6.567], [9.172, 4.73, 4.588], [2.829, 7.141, 5.182], [1.048, 5.246, 4.055], [8.306, 7.393, 4.374], [7.449, 2.513, 8.193], [0.507, 3.704, 10.49], [4.3, 4.865, 3.958], [5.112, 7.305, 6.629], [2.693, 5.364, 10.747], [10.528, 10.37, 0.437], [2.462, 8.115, 10.757], [0.197, 8.073, 3.884], [6.535, 5.591, 4.96], [7.112, 3.544, 3.233], [2.987, 10.717, 9.945], [1.323, 3.63, 8.001], [7.062, 8.112, 9.691], [3.281, 5.318, 8.08], [2.371, 3.897, 2.135], [3.969, 1.933, 7.698], [5.153, 1.98, 4.238], [7.119, 7.842, 1.592], [2.867, 8.019, 8.064], [9.838, 2.596, 7.278], [9.431, 7.834, 8.831], [8.508, 0.173, 8.623], [4.466, 10.347, 5.094], [0.694, 1.326, 9.028], [2.503, 7.049, 2.422], [9.345, 4.348, 1.743], [4.95, 4.156, 1.055], [3.049, 9.944, 2.346], [2.434, 3.458, 5.634], [9.376, 10.643, 6.211], [1.48, 1.378, 0.78], [8.533, 9.614, 2.678], [5.032, 9.83, 7.957], [4.891, 1.456, 1.227], [7.743, 0.101, 0.522], [7.264, 8.653, 7.138], [9.338, 2.345, 10.014], [4.962, 6.87, 9.492], [7.055, 2.812, 0.07], [5.446, 3.798, 9.129], [2.653, 1.46, 3.641], [4.902, 4.209, 6.44], [8.751, 1.809, 4.683]], "Ti": [[5.948, 9.974, 6.272], [7.168, 8.54, 3.47], [5.872, 3.594, 4.58], [4.188, 0.325, 8.659], [3.071, 6.546, 9.349], [5.917, 10.823, 0.869], [6.456, 4.005, 7.59], [7.733, 1.337, 9.631], [6.338, 7.394, 8.036], [2.14, 3.668, 0.267], [1.23, 0.194, 10.358], [8.314, 5.989, 5.462], [4.418, 0.421, 3.64]], "W": [[9.414, 10.869, 1.76], [1.694, 9.297, 7.639], [10.183, 6.326, 8.342], [1.538, 6.93, 3.946], [6.334, 7.137, 0.15], [10.732, 2.908, 8.851], [5.222, 2.858, 10.819]], "Zn": [[8.572, 4.128, 0.019], [8.979, 9.439, 7.783], [3.823, 5.345, 2.076], [10.386, 9.758, 4.814], [1.593, 0.375, 2.43]]}}, "run_times": ["melt and quench on the learned potential PET-MAD-S 1.6 (with VASP's single points, to correct its pressure), 6 runs (98 to 102 atoms): 6,781 to 11,551 s each on 4 vCPUs (AMD EPYC).", "r²SCAN+rVV10 relaxation in VASP, 6 runs (98 to 102 atoms): 754 to 3,618 s each on 16 vCPUs (AMD EPYC, Intel Xeon).", "r²SCAN response to a field in VASP, 4 runs (98 to 102 atoms): 2,570 to 4,045 s each on 16 vCPUs (AMD EPYC, Intel Xeon).", "r²SCAN+rVV10 force constants in VASP, 4 runs (98 to 102 atoms): 1,115 to 1,502 s each on 16 vCPUs (AMD EPYC, Intel Xeon).", "r²SCAN+rVV10 elastic constants in VASP, 6 runs (98 to 102 atoms): 1,902 to 3,545 s each on 16 vCPUs (AMD EPYC, Intel Xeon).", "HSE06 levels in VASP, 4 runs (98 to 102 atoms): 341 to 551 s each on 16 vCPUs (AMD EPYC, Intel Xeon).", "r²SCAN optical spectrum in VASP, 4 runs (98 to 102 atoms): 688 to 2,369 s each on 16 vCPUs (AMD EPYC, Intel Xeon).", "r²SCAN response to a field in VASP (again, by damped steps, as the Born charges had missed their sum rule) (98 atoms): 3,026 s on 16 vCPUs (Intel Xeon)."]}